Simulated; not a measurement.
{"material": "Pd on Cd₂SeTe(001)", "family": "semiconductors under one contact", "design": {"semiconductor": "Cd2SeTe", "face": "(001)", "contact": "Pd"}, "name": "Pd on Cd₂SeTe(001)", "semiconductor": "Cd2SeTe", "semiconductor_face": "(001)", "contact": "Pd", "contact_structure": "fcc", "contact_space_group": "Fm-3m", "spin": "none, so any magnetic order is left out", "terminating_element": null, "segregated_element": null, "method": "Periodic cells of alternating semiconductor and contact, each with two interfaces and its own orientation of the contact, which takes the strain. The learned potential PET-MAD chose each cell's endings and arrangement. Our DFT code then relaxed all but the semiconductor's middle in r²SCAN (PAW, 480 eV). A barrier joins r²SCAN's Fermi level to the bulk's HSE06 band edges through the electrostatic potential in that middle, with spin–orbit coupling in the valence edge. It and the interface energy are means of the cell's two interfaces. The interface energy is against the bulk semiconductor and the strained contact, whose strain energy is the learned potential's, at the chemical potentials given, which are in the middle of any range that is left free, and against the pure element for any added atoms. That with no reservoir has each cell at the potentials that favour it least, of those that the two crystals allow with the difference between the two mixed elements held as given. A relaxation has settled once its forces are under 0.12 eV/Å and the next step promises under 0.03 eV, or once they are under 0.35 eV/Å and two steps have gained under 0.03 eV.", "check_against_measurements": {"summary": "The calculated electron barriers were compared with 84 published values, for cleanly laid metals and a few silicides on 16 semiconductors, and their difference between two semiconductors under one contact was 0.42 eV off (root mean square), or 0.38 eV without two partly finished cases. Diamond, SiC, GaN and ZnO were then set aside, as their barriers had been 0.6 to 1.2 eV off in separate checks of changing the contact, and on the other eleven it was 0.30 eV off, against 0.58 eV for predicting none, with barriers that were 0.16 eV too low on average, and nearly 0.4 eV on ZnS, ZnTe and CdTe. The difference between two contacts on one III–V crystal was worse than predicting none, and so was that between two nitrides or other such compounds on Si or Ge. On Ge, counting a later comparison, six of the seven contacts that were calculated under 0.35 eV measure 0.49 to 0.60. The ordered alloys, InAs, GaSb, AlSb, AlP, BP, BAs, BeTe, CdSe, the polar faces of CdS, compound contacts on any of these but Si and Ge, hole barriers, interface energies and the effect of changing the face are unchecked.", "properties": {"electron barrier": {"bar": "missed, with an error in a change of 0.42 eV, against a bar of 0.40 and 1.50 for predicting no change, once two partly finished cases are counted", "least_change_taken_as_resolved": "0.45 eV"}}, "failed": {"a barrier's change between two contacts on one III–V crystal": "an error in a change of 0.22 eV, against a bar of 0.40 and 0.17 for predicting no change", "a barrier's change between two nitrides or other such compounds on Si or Ge": "an error in a change of 0.36 eV, against a bar of 0.40 and 0.26 for predicting no change"}}, "notes": ["every interface is clean and at 0 K; the search lets the outer 3 to 4 Å of each crystal mix, which for a reactive metal can take up most or all of the contact, as that may be only 11 Å thick", "the search is short and can miss the lowest arrangement, and the barriers have no image lowering or band bending", "the k-mesh is shifted to leave out the zone's centre, so states at a band's very edge aren't sampled; a negative barrier means that the Fermi level lies in the band, and its size is rough", "VASP supplied the band edges' small steps from the k-mesh to the true extrema, and the spin–orbit shift", "the two mixed elements' chemical potentials differ as the energies of formation of CdSe and CdTe do, or as nearly as the contact allows", "Cd₂SeTe is an ordered crystal, which stands for the alloy with equal parts", "a parent compound's calculated gap is 0.2 to 0.4 eV too narrow, so this crystal's is probably narrower than the real alloy's"], "caution": "Some of these results are doubtful; see the notes after them.", "electron_barrier_eV": 0.19, "hole_barrier_eV": 0.91, "hse06_band_gap_eV": 1.1, "interface_energy_J_per_m2": 0.13, "interface_energy_with_no_reservoir_J_per_m2": 0.35, "values_are": "means over the cells", "cells_without_a_result": 0, "barrier_standard_error_eV": 0.08, "barrier_standard_error_is": "from the 0.14 eV by which such a contact's cells usually scatter", "chemical_potentials_against_the_elements_eV": {"Cd": -0.55, "Se": -0.95, "Te": -0.55, "Pd": 0.0}, "cells": [{"contact_face": "(100)", "contact_strains_percent": [3.0, 3.0], "area_angstrom2": 40.5, "formula": "Cd16Pd33Se8Te10", "electron_barrier_eV": 0.15, "hole_barrier_eV": 0.94, "interface_energy_J_per_m2": 0.05, "k_mesh": [4, 4, 1], "largest_force_eV_per_angstrom": 0.03, "relaxation_settled": true, "thickest_mixed_layer_angstrom": 0.2, "contact_atoms": 33, "contact_atoms_over_3.6_angstrom_from_the_semiconductors": 15, "structure_from_the_learned_potential": {"lattice_angstrom": [[4.5, 4.501, 0.0], [-4.5, 4.501, 0.0], [-0.422, 3.161, 38.49]], "species": ["Pd", "Pd", "Pd", "Pd", "Pd", "Te", "Pd", "Pd", "Pd", "Pd", "Te", "Cd", "Cd", "Se", "Se", "Cd", "Cd", "Te", "Te", "Cd", "Cd", "Se", "Se", "Cd", "Cd", "Te", "Te", "Cd", "Cd", "Se", "Se", "Cd", "Cd", "Te", "Te", "Cd", "Cd", "Se", "Se", "Cd", "Cd", "Te", "Pd", "Pd", "Pd", "Pd", "Te", "Pd", "Pd", "Pd", "Pd", "Pd", "Pd", "Pd", "Pd", "Pd", "Pd", "Pd", "Pd", "Pd", "Pd", "Pd", "Pd", "Pd", "Pd", "Pd", "Pd"], "cartesian_positions_angstrom": [[0.43, 1.339, -13.816], [-0.457, 7.644, -13.815], [-1.352, 4.923, -13.807], [1.325, 4.056, -13.807], [2.238, 6.742, -13.777], [-2.258, 6.742, -12.045], [-3.18, 4.127, -11.85], [3.147, 4.86, -11.844], [0.332, 5.825, -11.807], [-0.357, 3.143, -11.802], [2.229, 6.747, -10.325], [-0.008, 0.004, -9.445], [-0.006, 4.486, -9.405], [2.254, 4.436, -7.821], [-2.268, 4.564, -7.82], [-2.25, 6.751, -6.324], [2.25, 6.751, -6.324], [0.0, 6.751, -4.631], [0.0, 2.25, -4.631], [0.0, 0.0, -2.94], [0.0, 4.501, -2.94], [2.25, 4.501, -1.47], [-2.25, 4.501, -1.47], [-2.25, 6.751, 0.0], [2.25, 6.751, 0.0], [0.0, 6.751, 1.693], [0.0, 2.25, 1.693], [0.0, 0.0, 3.384], [0.0, 4.501, 3.384], [2.25, 4.501, 4.854], [-2.25, 4.501, 4.854], [-2.25, 6.751, 6.324], [2.25, 6.751, 6.324], [-0.0, 6.687, 8.023], [0.002, 2.313, 8.022], [-4.487, 4.5, 9.586], [0.012, 4.499, 9.826], [2.371, 4.51, 11.192], [-2.35, 4.488, 11.193], [-2.232, 6.749, 12.774], [-2.234, 2.25, 12.809], [0.018, 4.5, 13.683], [-0.889, 6.405, 15.171], [0.933, 2.602, 15.175], [1.9, 5.419, 15.21], [-1.867, 3.593, 15.211], [-4.482, 4.506, 15.403], [0.019, 4.506, 17.143], [2.703, 3.593, 17.172], [-2.666, 5.416, 17.174], [-0.887, 1.814, 17.178], [0.921, 7.198, 17.181], [-4.483, 4.507, 19.072], [-0.886, 6.293, 19.063], [-1.77, 3.605, 19.059], [1.804, 5.406, 19.058], [0.92, 2.717, 19.061], [2.726, 3.605, 20.927], [-2.69, 5.409, 20.925], [0.918, 7.206, 20.926], [0.021, 4.499, 20.93], [-0.894, 1.804, 20.927], [0.914, 2.69, 22.795], [-4.472, 4.501, 22.794], [-0.895, 6.305, 22.79], [-1.784, 3.618, 22.795], [1.816, 5.402, 22.781]]}, "structure_relaxed_in_r2scan": {"lattice_angstrom": [[4.5, 4.501, 0.0], [-4.5, 4.501, 0.0], [-0.412, 3.158, 38.474]], "species": ["Pd", "Pd", "Pd", "Pd", "Pd", "Te", "Pd", "Pd", "Pd", "Pd", "Te", "Cd", "Cd", "Se", "Se", "Cd", "Cd", "Te", "Te", "Cd", "Cd", "Se", "Se", "Cd", "Cd", "Te", "Te", "Cd", "Cd", "Se", "Se", "Cd", "Cd", "Te", "Te", "Cd", "Cd", "Se", "Se", "Cd", "Cd", "Te", "Pd", "Pd", "Pd", "Pd", "Te", "Pd", "Pd", "Pd", "Pd", "Pd", "Pd", "Pd", "Pd", "Pd", "Pd", "Pd", "Pd", "Pd", "Pd", "Pd", "Pd", "Pd", "Pd", "Pd", "Pd"], "cartesian_positions_angstrom": [[0.43, 1.339, -13.833], [-0.46, 7.646, -13.826], [-1.358, 4.934, -13.823], [1.325, 4.047, -13.823], [2.239, 6.745, -13.795], [-2.261, 6.744, -12.077], [-3.194, 4.092, -11.871], [3.167, 4.893, -11.863], [0.373, 5.803, -11.845], [-0.399, 3.155, -11.833], [2.223, 6.744, -10.323], [-0.004, 0.006, -9.457], [-0.008, 4.487, -9.428], [2.256, 4.43, -7.808], [-2.263, 4.57, -7.808], [-2.25, 6.751, -6.324], [2.25, 6.751, -6.324], [0.0, 6.751, -4.631], [0.0, 2.25, -4.631], [0.0, 0.0, -2.94], [0.0, 4.501, -2.94], [2.25, 4.501, -1.47], [-2.25, 4.501, -1.47], [-2.25, 6.751, 0.0], [2.25, 6.751, 0.0], [0.0, 6.751, 1.693], [0.0, 2.25, 1.693], [0.0, 0.0, 3.384], [0.0, 4.501, 3.384], [2.25, 4.501, 4.854], [-2.25, 4.501, 4.854], [-2.25, 6.751, 6.324], [2.25, 6.751, 6.324], [0.001, 6.687, 8.01], [0.002, 2.313, 8.01], [-4.487, 4.499, 9.57], [0.015, 4.5, 9.813], [2.383, 4.51, 11.17], [-2.355, 4.489, 11.17], [-2.24, 6.748, 12.789], [-2.235, 2.253, 12.823], [0.02, 4.505, 13.684], [-0.917, 6.37, 15.201], [0.941, 2.638, 15.203], [1.859, 5.444, 15.238], [-1.835, 3.585, 15.232], [-4.49, 4.506, 15.443], [0.011, 4.505, 17.164], [2.704, 3.598, 17.187], [-2.675, 5.412, 17.195], [-0.89, 1.806, 17.194], [0.919, 7.208, 17.194], [-4.482, 4.507, 19.091], [-0.893, 6.291, 19.072], [-1.773, 3.598, 19.07], [1.801, 5.408, 19.07], [0.927, 2.718, 19.069], [2.727, 3.604, 20.922], [-2.687, 5.406, 20.925], [0.919, 7.202, 20.92], [0.023, 4.498, 20.918], [-0.891, 1.803, 20.919], [0.911, 2.687, 22.773], [-4.465, 4.496, 22.771], [-0.89, 6.31, 22.769], [-1.772, 3.617, 22.772], [1.818, 5.399, 22.753]]}}, {"contact_face": "(100)", "contact_strains_percent": [1.0, 1.0], "area_angstrom2": 101.3, "formula": "Cd40Pd86Se20Te25", "electron_barrier_eV": 0.24, "hole_barrier_eV": 0.86, "interface_energy_J_per_m2": 0.12, "k_mesh": [4, 4, 1], "largest_force_eV_per_angstrom": 0.032, "relaxation_settled": true, "thickest_mixed_layer_angstrom": 2.4, "contact_atoms": 86, "contact_atoms_over_3.6_angstrom_from_the_semiconductors": 43, "structure_from_the_learned_potential": {"lattice_angstrom": [[-9.0, 4.501, 0.0], [-4.5, -9.002, 0.0], [-3.869, 3.377, 38.823]], "species": ["Pd", "Pd", "Pd", "Pd", "Pd", "Pd", "Pd", "Pd", "Pd", "Pd", "Pd", "Pd", "Pd", "Te", "Te", "Pd", "Pd", "Pd", "Pd", "Pd", "Pd", "Pd", "Pd", "Te", "Pd", "Pd", "Te", "Te", "Cd", "Cd", "Cd", "Cd", "Cd", "Se", "Se", "Se", "Se", "Se", "Cd", "Cd", "Cd", "Cd", "Cd", "Te", "Te", "Te", "Te", "Te", "Cd", "Cd", "Cd", "Cd", "Cd", "Se", "Se", "Se", "Se", "Se", "Cd", "Cd", "Cd", "Cd", "Cd", "Te", "Te", "Te", "Te", "Te", "Cd", "Cd", "Cd", "Cd", "Cd", "Se", "Se", "Se", "Se", "Se", "Cd", "Cd", "Cd", "Cd", "Cd", "Te", "Te", "Te", "Te", "Te", "Cd", "Cd", "Cd", "Cd", "Cd", "Se", "Se", "Se", "Se", "Se", "Cd", "Cd", "Cd", "Cd", "Pd", "Cd", "Pd", "Te", "Pd", "Pd", "Pd", "Pd", "Pd", "Pd", "Pd", "Pd", "Te", "Pd", "Te", "Te", "Te", "Pd", "Pd", "Pd", "Pd", "Pd", "Pd", "Pd", "Pd", "Pd", "Pd", "Pd", "Pd", "Pd", "Pd", "Pd", "Pd", "Pd", "Pd", "Pd", "Pd", "Pd", "Pd", "Pd", "Pd", "Pd", "Pd", "Pd", "Pd", "Pd", "Pd", "Pd", "Pd", "Pd", "Pd", "Pd", "Pd", "Pd", "Pd", "Pd", "Pd", "Pd", "Pd", "Pd", "Pd", "Pd", "Pd", "Pd", "Pd", "Pd", "Pd", "Pd", "Pd"], "cartesian_positions_angstrom": [[-7.57, -6.048, -13.86], [-2.714, 0.147, -13.862], [-5.467, -0.213, -13.862], [-5.086, -3.026, -13.836], [-8.58, 2.24, -13.833], [-10.96, -0.891, -13.812], [-10.616, -3.648, -13.805], [-5.841, 2.577, -13.82], [-4.403, -8.479, -13.806], [-8.239, -0.555, -13.811], [-2.336, -2.618, -13.803], [-7.878, -3.324, -13.796], [-4.75, -5.769, -13.746], [-6.588, -1.814, -12.019], [-6.198, -7.226, -11.972], [-9.737, 0.667, -11.848], [-1.124, -0.915, -11.851], [-4.261, 1.292, -11.843], [-7.075, 0.919, -11.832], [-9.055, -4.855, -11.824], [-11.937, -5.152, -11.812], [-3.978, -1.404, -11.799], [-3.549, -4.268, -11.774], [-11.715, -2.382, -11.775], [-6.314, -4.521, -11.693], [-9.174, -2.074, -11.505], [-2.268, -2.555, -10.255], [-5.829, 2.548, -10.243], [-8.872, -0.308, -9.438], [-8.899, 4.294, -9.475], [-4.372, -0.076, -9.397], [-4.666, -4.592, -9.363], [-8.951, -3.727, -9.348], [-11.262, -4.423, -7.804], [-11.283, -0.085, -7.782], [-6.826, -4.475, -7.839], [-6.686, -0.063, -7.866], [-2.149, 0.044, -7.844], [-6.75, 2.25, -6.324], [-11.251, -2.25, -6.324], [-6.75, -6.751, -6.324], [-6.75, -2.25, -6.324], [-2.25, -2.25, -6.324], [-4.5, 2.25, -4.631], [-9.0, -2.25, -4.631], [-4.5, -6.751, -4.631], [-4.5, -2.25, -4.631], [-9.0, 2.25, -4.631], [-9.0, -4.501, -2.94], [-9.0, 0.0, -2.94], [-4.5, -4.501, -2.94], [-4.5, 0.0, -2.94], [0.0, 0.0, -2.94], [-11.251, -4.501, -1.47], [-11.251, 0.0, -1.47], [-6.75, -4.501, -1.47], [-6.75, 0.0, -1.47], [-2.25, 0.0, -1.47], [-6.75, 2.25, 0.0], [-11.251, -2.25, 0.0], [-6.75, -6.751, 0.0], [-6.75, -2.25, 0.0], [-2.25, -2.25, 0.0], [-4.5, 2.25, 1.693], [-9.0, -2.25, 1.693], [-4.5, -6.751, 1.693], [-4.5, -2.25, 1.693], [-9.0, 2.25, 1.693], [-9.0, -4.501, 3.384], [-9.0, 0.0, 3.384], [-4.5, -4.501, 3.384], [-4.5, 0.0, 3.384], [0.0, 0.0, 3.384], [-11.251, -4.501, 4.854], [-11.251, 0.0, 4.854], [-6.75, -4.501, 4.854], [-6.75, 0.0, 4.854], [-2.25, 0.0, 4.854], [-6.75, 2.25, 6.324], [-11.251, -2.25, 6.324], [-6.75, -6.751, 6.324], [-6.75, -2.25, 6.324], [-2.25, -2.25, 6.324], [-4.504, 2.336, 8.02], [-8.992, -2.218, 8.014], [-4.522, -6.819, 8.014], [-4.486, -2.191, 7.977], [-9.0, 2.28, 8.077], [-4.387, 0.057, 9.644], [-4.6, -4.476, 9.572], [-9.168, -4.429, 9.734], [-8.911, 0.019, 9.764], [-0.014, 0.0, 9.838], [-11.324, -0.491, 10.858], [-6.558, -0.008, 11.172], [-6.805, -4.237, 11.097], [-2.302, 0.258, 11.286], [-11.276, -4.645, 11.371], [-6.12, 2.121, 12.786], [-6.582, -2.124, 12.855], [-11.509, -2.502, 12.884], [-2.706, -1.676, 12.982], [-7.161, -7.208, 13.234], [-5.314, -4.965, 13.086], [-2.668, -4.317, 13.199], [-9.015, 0.467, 13.553], [-2.041, -0.128, 15.175], [-4.312, -3.089, 15.034], [-4.906, 2.291, 15.14], [-3.956, -6.056, 15.131], [-6.974, -3.592, 15.156], [-7.673, 1.982, 15.168], [-7.392, -0.866, 15.175], [-10.193, -1.271, 15.158], [-12.917, -4.452, 15.308], [-1.551, -2.851, 15.28], [-9.573, -3.875, 15.326], [-4.771, -0.449, 15.455], [-6.703, -6.303, 15.557], [-11.05, -5.442, 17.14], [-2.733, -4.455, 17.184], [-11.398, -2.71, 17.168], [-8.984, 0.383, 17.201], [-5.154, -7.584, 17.268], [-5.416, -4.724, 17.232], [-3.116, -1.708, 17.251], [-6.25, 0.797, 17.258], [-5.874, -2.025, 17.255], [-9.366, 3.124, 17.272], [-3.471, 1.086, 17.318], [-8.608, -2.343, 17.262], [-8.272, -5.113, 17.309], [-7.776, 1.972, 19.184], [-10.538, 1.593, 19.186], [-9.857, -3.908, 19.197], [-12.602, -4.275, 19.187], [-1.888, -0.134, 19.227], [-4.674, -0.459, 19.22], [-7.44, -0.792, 19.194], [-10.2, -1.15, 19.175], [-3.93, -5.997, 19.184], [-6.705, -6.33, 19.212], [-5.032, 2.336, 19.217], [-4.284, -3.238, 19.204], [-7.054, -3.553, 19.218], [-9.326, 3.168, 21.13], [-3.096, -1.674, 21.133], [-11.405, -2.706, 21.122], [-5.164, -7.556, 21.116], [-3.443, 1.11, 21.114], [-6.218, 0.764, 21.131], [-8.979, 0.397, 21.126], [-2.747, -4.454, 21.136], [-5.516, -4.782, 21.124], [-8.291, -5.124, 21.129], [-11.064, -5.472, 21.138], [-5.861, -2.007, 21.131], [-8.633, -2.358, 21.124], [-1.901, -0.101, 23.045], [-4.658, -0.456, 23.067], [-3.979, -5.989, 23.064], [-6.733, -6.334, 23.055], [-4.99, 2.311, 23.058], [-7.762, 1.949, 23.054], [-10.538, 1.605, 23.038], [-4.298, -3.23, 23.048], [-7.066, -3.564, 23.056], [-9.839, -3.91, 23.048], [-12.637, -4.26, 23.046], [-7.417, -0.817, 23.069], [-10.184, -1.161, 23.046]]}, "structure_relaxed_in_r2scan": {"lattice_angstrom": [[-9.0, 4.501, 0.0], [-4.5, -9.002, 0.0], [-3.878, 3.374, 38.862]], "species": ["Pd", "Pd", "Pd", "Pd", "Pd", "Pd", "Pd", "Pd", "Pd", "Pd", "Pd", "Pd", "Pd", "Te", "Te", "Pd", "Pd", "Pd", "Pd", "Pd", "Pd", "Pd", "Pd", "Te", "Pd", "Pd", "Te", "Te", "Cd", "Cd", "Cd", "Cd", "Cd", "Se", "Se", "Se", "Se", "Se", "Cd", "Cd", "Cd", "Cd", "Cd", "Te", "Te", "Te", "Te", "Te", "Cd", "Cd", "Cd", "Cd", "Cd", "Se", "Se", "Se", "Se", "Se", "Cd", "Cd", "Cd", "Cd", "Cd", "Te", "Te", "Te", "Te", "Te", "Cd", "Cd", "Cd", "Cd", "Cd", "Se", "Se", "Se", "Se", "Se", "Cd", "Cd", "Cd", "Cd", "Cd", "Te", "Te", "Te", "Te", "Te", "Cd", "Cd", "Cd", "Cd", "Cd", "Se", "Se", "Se", "Se", "Se", "Cd", "Cd", "Cd", "Cd", "Pd", "Cd", "Pd", "Te", "Pd", "Pd", "Pd", "Pd", "Pd", "Pd", "Pd", "Pd", "Te", "Pd", "Te", "Te", "Te", "Pd", "Pd", "Pd", "Pd", "Pd", "Pd", "Pd", "Pd", "Pd", "Pd", "Pd", "Pd", "Pd", "Pd", "Pd", "Pd", "Pd", "Pd", "Pd", "Pd", "Pd", "Pd", "Pd", "Pd", "Pd", "Pd", "Pd", "Pd", "Pd", "Pd", "Pd", "Pd", "Pd", "Pd", "Pd", "Pd", "Pd", "Pd", "Pd", "Pd", "Pd", "Pd", "Pd", "Pd", "Pd", "Pd", "Pd", "Pd", "Pd", "Pd", "Pd", "Pd"], "cartesian_positions_angstrom": [[-7.563, -6.046, -13.874], [-2.706, 0.14, -13.884], [-5.456, -0.204, -13.895], [-5.081, -3.017, -13.847], [-8.572, 2.234, -13.846], [-10.951, -0.873, -13.85], [-10.611, -3.648, -13.842], [-5.839, 2.58, -13.847], [-4.388, -8.493, -13.801], [-8.243, -0.535, -13.835], [-2.326, -2.614, -13.825], [-7.878, -3.314, -13.811], [-4.738, -5.77, -13.73], [-6.586, -1.777, -12.027], [-6.204, -7.268, -11.994], [-9.717, 0.663, -11.848], [-1.111, -0.939, -11.858], [-4.272, 1.304, -11.88], [-7.051, 0.941, -11.865], [-9.051, -4.842, -11.847], [-11.908, -5.151, -11.823], [-3.96, -1.398, -11.821], [-3.531, -4.244, -11.799], [-11.73, -2.369, -11.837], [-6.314, -4.518, -11.722], [-9.17, -2.07, -11.526], [-2.268, -2.554, -10.263], [-5.81, 2.548, -10.245], [-8.919, -0.362, -9.408], [-8.897, 4.305, -9.484], [-4.359, -0.071, -9.41], [-4.682, -4.557, -9.39], [-8.965, -3.726, -9.357], [-11.295, -4.426, -7.775], [-11.301, -0.081, -7.753], [-6.828, -4.48, -7.827], [-6.692, -0.057, -7.85], [-2.149, 0.045, -7.82], [-6.75, 2.25, -6.324], [-11.251, -2.25, -6.324], [-6.75, -6.751, -6.324], [-6.75, -2.25, -6.324], [-2.25, -2.25, -6.324], [-4.5, 2.25, -4.631], [-9.0, -2.25, -4.631], [-4.5, -6.751, -4.631], [-4.5, -2.25, -4.631], [-9.0, 2.25, -4.631], [-9.0, -4.501, -2.94], [-9.0, 0.0, -2.94], [-4.5, -4.501, -2.94], [-4.5, 0.0, -2.94], [0.0, 0.0, -2.94], [-11.251, -4.501, -1.47], [-11.251, 0.0, -1.47], [-6.75, -4.501, -1.47], [-6.75, 0.0, -1.47], [-2.25, 0.0, -1.47], [-6.75, 2.25, 0.0], [-11.251, -2.25, 0.0], [-6.75, -6.751, 0.0], [-6.75, -2.25, 0.0], [-2.25, -2.25, 0.0], [-4.5, 2.25, 1.693], [-9.0, -2.25, 1.693], [-4.5, -6.751, 1.693], [-4.5, -2.25, 1.693], [-9.0, 2.25, 1.693], [-9.0, -4.501, 3.384], [-9.0, 0.0, 3.384], [-4.5, -4.501, 3.384], [-4.5, 0.0, 3.384], [0.0, 0.0, 3.384], [-11.251, -4.501, 4.854], [-11.251, 0.0, 4.854], [-6.75, -4.501, 4.854], [-6.75, 0.0, 4.854], [-2.25, 0.0, 4.854], [-6.75, 2.25, 6.324], [-11.251, -2.25, 6.324], [-6.75, -6.751, 6.324], [-6.75, -2.25, 6.324], [-2.25, -2.25, 6.324], [-4.502, 2.342, 8.014], [-8.992, -2.216, 8.004], [-4.522, -6.825, 8.004], [-4.48, -2.177, 7.958], [-8.995, 2.278, 8.069], [-4.37, 0.064, 9.636], [-4.577, -4.466, 9.54], [-9.149, -4.423, 9.734], [-8.891, 0.021, 9.761], [0.016, -0.003, 9.829], [-11.307, -0.488, 10.823], [-6.539, 0.004, 11.145], [-6.778, -4.17, 11.041], [-2.27, 0.244, 11.264], [-11.259, -4.619, 11.367], [-6.175, 2.125, 12.806], [-6.58, -2.102, 12.855], [-11.551, -2.499, 12.908], [-2.657, -1.685, 12.986], [-7.122, -7.23, 13.223], [-5.351, -4.998, 13.07], [-2.707, -4.332, 13.187], [-9.042, 0.483, 13.551], [-2.05, -0.143, 15.195], [-4.316, -3.099, 15.03], [-4.918, 2.277, 15.153], [-3.982, -6.045, 15.13], [-6.959, -3.586, 15.153], [-7.691, 1.98, 15.187], [-7.418, -0.86, 15.178], [-10.2, -1.252, 15.175], [-12.929, -4.433, 15.344], [-1.562, -2.852, 15.291], [-9.565, -3.855, 15.35], [-4.786, -0.468, 15.445], [-6.718, -6.309, 15.554], [-11.053, -5.45, 17.136], [-2.747, -4.459, 17.182], [-11.401, -2.706, 17.161], [-9.003, 0.383, 17.206], [-5.169, -7.581, 17.278], [-5.421, -4.723, 17.241], [-3.114, -1.735, 17.255], [-6.268, 0.779, 17.259], [-5.882, -2.026, 17.262], [-9.365, 3.115, 17.291], [-3.484, 1.074, 17.327], [-8.605, -2.324, 17.277], [-8.265, -5.1, 17.31], [-7.778, 1.97, 19.189], [-10.543, 1.585, 19.204], [-9.853, -3.912, 19.189], [-12.597, -4.266, 19.188], [-1.891, -0.145, 19.224], [-4.679, -0.466, 19.229], [-7.45, -0.784, 19.212], [-10.208, -1.155, 19.187], [-3.926, -6.001, 19.198], [-6.711, -6.333, 19.205], [-5.041, 2.336, 19.206], [-4.29, -3.246, 19.219], [-7.05, -3.544, 19.226], [-9.325, 3.171, 21.138], [-3.099, -1.677, 21.146], [-11.395, -2.712, 21.144], [-5.162, -7.556, 21.12], [-3.452, 1.109, 21.111], [-6.227, 0.77, 21.144], [-8.984, 0.39, 21.145], [-2.743, -4.46, 21.154], [-5.519, -4.786, 21.136], [-8.294, -5.122, 21.134], [-11.056, -5.466, 21.146], [-5.87, -2.005, 21.147], [-8.636, -2.368, 21.138], [-1.902, -0.099, 23.051], [-4.665, -0.455, 23.069], [-3.974, -5.989, 23.08], [-6.737, -6.332, 23.063], [-4.986, 2.317, 23.073], [-7.76, 1.951, 23.064], [-10.541, 1.604, 23.056], [-4.296, -3.228, 23.063], [-7.079, -3.567, 23.076], [-9.832, -3.911, 23.083], [-12.634, -4.262, 23.06], [-7.431, -0.817, 23.094], [-10.182, -1.165, 23.089]]}}, {"contact_face": "(100)", "contact_strains_percent": [1.0, 1.0], "area_angstrom2": 101.3, "formula": "Cd40Pd87Se20Te25", "electron_barrier_eV": 0.17, "hole_barrier_eV": 0.92, "interface_energy_J_per_m2": 0.2, "rough_electron_barriers_at_the_semiconductors_upper_and_lower_faces_from_the_field_in_its_middle_eV": [0.1, 0.24], "depth_of_the_deepest_atom_whose_bonding_differs_from_the_bulks_angstrom": 4.9, "k_mesh": [4, 4, 1], "largest_force_eV_per_angstrom": 0.05, "relaxation_settled": true, "thickest_mixed_layer_angstrom": 2.4, "contact_atoms": 87, "contact_atoms_over_3.6_angstrom_from_the_semiconductors": 45, "structure_from_the_learned_potential": {"lattice_angstrom": [[-9.0, 4.501, 0.0], [-4.5, -9.002, 0.0], [-1.044, -2.388, 38.583]], "species": ["Pd", "Pd", "Pd", "Pd", "Pd", "Pd", "Pd", "Pd", "Pd", "Pd", "Pd", "Pd", "Pd", "Te", "Te", "Pd", "Pd", "Pd", "Pd", "Pd", "Pd", "Pd", "Pd", "Pd", "Pd", "Pd", "Te", "Te", "Te", "Pd", "Pd", "Cd", "Pd", "Cd", "Cd", "Cd", "Cd", "Se", "Se", "Se", "Se", "Se", "Cd", "Cd", "Cd", "Cd", "Cd", "Te", "Te", "Te", "Te", "Te", "Cd", "Cd", "Cd", "Cd", "Cd", "Se", "Se", "Se", "Se", "Se", "Cd", "Cd", "Cd", "Cd", "Cd", "Te", "Te", "Te", "Te", "Te", "Cd", "Cd", "Cd", "Cd", "Cd", "Se", "Se", "Se", "Se", "Se", "Cd", "Cd", "Cd", "Cd", "Cd", "Te", "Te", "Te", "Te", "Te", "Cd", "Cd", "Cd", "Cd", "Cd", "Se", "Se", "Se", "Se", "Se", "Cd", "Cd", "Cd", "Cd", "Pd", "Pd", "Pd", "Te", "Pd", "Cd", "Pd", "Pd", "Te", "Pd", "Pd", "Te", "Te", "Te", "Pd", "Pd", "Pd", "Pd", "Pd", "Pd", "Pd", "Pd", "Pd", "Pd", "Pd", "Pd", "Pd", "Pd", "Pd", "Pd", "Pd", "Pd", "Pd", "Pd", "Pd", "Pd", "Pd", "Pd", "Pd", "Pd", "Pd", "Pd", "Pd", "Pd", "Pd", "Pd", "Pd", "Pd", "Pd", "Pd", "Pd", "Pd", "Pd", "Pd", "Pd", "Pd", "Pd", "Pd", "Pd", "Pd", "Pd", "Pd", "Pd", "Pd", "Pd", "Pd"], "cartesian_positions_angstrom": [[-11.599, -1.48, -14.149], [-7.769, -2.56, -14.169], [-10.227, -3.983, -14.148], [-6.37, -4.979, -14.132], [-8.774, -6.391, -14.114], [-6.737, 1.212, -14.095], [-9.135, -0.091, -14.108], [-4.989, -7.429, -14.089], [-5.313, -1.152, -14.099], [-2.901, 0.175, -14.084], [-3.91, -3.568, -14.094], [-8.113, 3.639, -14.079], [-1.529, -2.196, -14.001], [-9.751, -2.027, -12.379], [-5.873, -3.072, -12.338], [-6.19, 3.092, -12.199], [-6.889, -6.84, -12.15], [-4.396, -5.434, -12.12], [-4.776, 0.617, -12.148], [-12.041, -3.433, -12.088], [-0.999, -0.256, -12.076], [-8.392, -4.32, -12.056], [-7.286, -0.768, -12.025], [-8.552, 1.71, -12.01], [-1.98, -4.146, -11.985], [-3.559, -1.796, -11.86], [-8.805, -6.42, -10.467], [-1.45, -2.091, -10.359], [-4.975, -7.237, -10.36], [-6.331, -4.596, -10.221], [-6.562, 1.16, -10.125], [-7.645, 3.721, -10.039], [-10.867, -1.912, -10.006], [-3.76, -4.138, -9.735], [-8.766, -0.301, -9.596], [-4.357, -0.487, -9.523], [-8.798, -3.588, -9.179], [-11.03, -4.481, -7.802], [-10.991, -0.09, -7.833], [-6.576, -4.441, -7.752], [-6.653, 0.003, -7.853], [-2.352, -0.031, -7.818], [-6.75, 2.25, -6.324], [-11.251, -2.25, -6.324], [-6.75, -6.751, -6.324], [-6.75, -2.25, -6.324], [-2.25, -2.25, -6.324], [-4.5, 2.25, -4.631], [-9.0, -2.25, -4.631], [-4.5, -6.751, -4.631], [-4.5, -2.25, -4.631], [-9.0, 2.25, -4.631], [-9.0, -4.501, -2.94], [-9.0, 0.0, -2.94], [-4.5, -4.501, -2.94], [-4.5, 0.0, -2.94], [0.0, 0.0, -2.94], [-11.251, -4.501, -1.47], [-11.251, 0.0, -1.47], [-6.75, -4.501, -1.47], [-6.75, 0.0, -1.47], [-2.25, 0.0, -1.47], [-6.75, 2.25, 0.0], [-11.251, -2.25, 0.0], [-6.75, -6.751, 0.0], [-6.75, -2.25, 0.0], [-2.25, -2.25, 0.0], [-4.5, 2.25, 1.693], [-9.0, -2.25, 1.693], [-4.5, -6.751, 1.693], [-4.5, -2.25, 1.693], [-9.0, 2.25, 1.693], [-9.0, -4.501, 3.384], [-9.0, 0.0, 3.384], [-4.5, -4.501, 3.384], [-4.5, 0.0, 3.384], [0.0, 0.0, 3.384], [-11.251, -4.501, 4.854], [-11.251, 0.0, 4.854], [-6.75, -4.501, 4.854], [-6.75, 0.0, 4.854], [-2.25, 0.0, 4.854], [-6.75, 2.25, 6.324], [-11.251, -2.25, 6.324], [-6.75, -6.751, 6.324], [-6.75, -2.25, 6.324], [-2.25, -2.25, 6.324], [-4.472, 2.196, 8.017], [-8.977, -2.377, 8.009], [-4.518, -6.647, 8.042], [-4.504, -2.329, 8.07], [-9.027, 2.338, 7.992], [-9.104, -0.019, 9.47], [-4.26, -0.069, 9.685], [-0.193, 0.104, 9.687], [-8.696, -4.618, 9.758], [-4.615, -4.5, 9.897], [-11.21, -4.558, 10.789], [-6.776, 0.23, 10.876], [-11.17, -0.088, 11.186], [-2.285, 0.182, 11.399], [-6.724, -4.558, 11.592], [-7.045, -2.031, 12.199], [-1.459, -2.094, 12.358], [-11.107, -2.546, 12.418], [-7.038, 2.546, 12.561], [-8.785, 0.192, 12.589], [-3.002, -0.055, 14.101], [-6.822, -5.637, 14.331], [-5.372, -1.039, 14.547], [-10.797, -4.508, 14.578], [-4.752, 2.163, 14.57], [-8.754, 3.16, 14.616], [-7.187, 0.903, 14.707], [-8.374, -3.493, 14.748], [-11.986, -1.998, 14.822], [-2.138, -2.686, 14.85], [-5.277, -7.914, 14.855], [-4.4, -4.203, 14.878], [-9.699, -0.402, 14.972], [-7.391, -7.406, 16.578], [-6.416, -3.607, 16.596], [-7.704, -1.146, 16.607], [-4.074, -2.097, 16.644], [-10.096, -2.594, 16.699], [-6.731, 2.707, 16.724], [-1.571, -0.762, 16.713], [-8.794, -5.084, 16.73], [-5.028, -6.018, 16.75], [-12.565, -3.957, 16.76], [-5.33, 0.364, 16.743], [-9.123, 1.366, 16.793], [-2.599, -4.597, 16.852], [-12.066, -2.035, 18.69], [-5.527, -7.896, 18.689], [-8.639, 3.199, 18.714], [-2.099, -2.647, 18.668], [-4.537, -4.061, 18.662], [-6.913, -5.498, 18.687], [-4.811, 2.144, 18.694], [-3.455, -0.251, 18.658], [-5.889, -1.649, 18.651], [-8.245, -3.065, 18.656], [-10.686, -4.447, 18.7], [-7.238, 0.776, 18.686], [-9.632, -0.629, 18.666], [-4.986, -5.975, 20.594], [-7.422, -7.382, 20.618], [-1.554, -0.802, 20.618], [-3.966, -2.177, 20.597], [-6.378, -3.557, 20.607], [-8.795, -4.946, 20.63], [-6.736, 2.66, 20.63], [-5.343, 0.228, 20.613], [-7.757, -1.141, 20.598], [-10.173, -2.514, 20.594], [-12.618, -3.9, 20.619], [-9.167, 1.275, 20.596], [-2.571, -4.591, 20.571], [-6.875, -5.46, 22.514], [-4.832, 2.128, 22.52], [-3.426, -0.29, 22.552], [-5.847, -1.671, 22.543], [-8.281, -3.022, 22.52], [-10.725, -4.41, 22.51], [-8.658, 3.167, 22.53], [-7.261, 0.732, 22.54], [-9.681, -0.61, 22.544], [-12.084, -1.963, 22.528], [-5.508, -7.886, 22.525], [-2.061, -2.72, 22.559], [-4.448, -4.076, 22.538]]}, "structure_relaxed_in_r2scan": {"lattice_angstrom": [[-9.0, 4.501, 0.0], [-4.5, -9.002, 0.0], [-1.059, -2.393, 38.612]], "species": ["Pd", "Pd", "Pd", "Pd", "Pd", "Pd", "Pd", "Pd", "Pd", "Pd", "Pd", "Pd", "Pd", "Te", "Te", "Pd", "Pd", "Pd", "Pd", "Pd", "Pd", "Pd", "Pd", "Pd", "Pd", "Pd", "Te", "Te", "Te", "Pd", "Pd", "Cd", "Pd", "Cd", "Cd", "Cd", "Cd", "Se", "Se", "Se", "Se", "Se", "Cd", "Cd", "Cd", "Cd", "Cd", "Te", "Te", "Te", "Te", "Te", "Cd", "Cd", "Cd", "Cd", "Cd", "Se", "Se", "Se", "Se", "Se", "Cd", "Cd", "Cd", "Cd", "Cd", "Te", "Te", "Te", "Te", "Te", "Cd", "Cd", "Cd", "Cd", "Cd", "Se", "Se", "Se", "Se", "Se", "Cd", "Cd", "Cd", "Cd", "Cd", "Te", "Te", "Te", "Te", "Te", "Cd", "Cd", "Cd", "Cd", "Cd", "Se", "Se", "Se", "Se", "Se", "Cd", "Cd", "Cd", "Cd", "Pd", "Pd", "Pd", "Te", "Pd", "Cd", "Pd", "Pd", "Te", "Pd", "Pd", "Te", "Te", "Te", "Pd", "Pd", "Pd", "Pd", "Pd", "Pd", "Pd", "Pd", "Pd", "Pd", "Pd", "Pd", "Pd", "Pd", "Pd", "Pd", "Pd", "Pd", "Pd", "Pd", "Pd", "Pd", "Pd", "Pd", "Pd", "Pd", "Pd", "Pd", "Pd", "Pd", "Pd", "Pd", "Pd", "Pd", "Pd", "Pd", "Pd", "Pd", "Pd", "Pd", "Pd", "Pd", "Pd", "Pd", "Pd", "Pd", "Pd", "Pd", "Pd", "Pd", "Pd", "Pd"], "cartesian_positions_angstrom": [[-11.581, -1.479, -14.154], [-7.755, -2.548, -14.172], [-10.218, -3.982, -14.162], [-6.358, -4.982, -14.147], [-8.766, -6.395, -14.124], [-6.722, 1.219, -14.111], [-9.131, -0.068, -14.133], [-4.985, -7.438, -14.104], [-5.299, -1.138, -14.101], [-2.885, 0.173, -14.078], [-3.898, -3.551, -14.11], [-8.097, 3.632, -14.092], [-1.522, -2.185, -14.022], [-9.723, -2.014, -12.367], [-5.862, -3.066, -12.326], [-6.178, 3.108, -12.206], [-6.882, -6.856, -12.171], [-4.398, -5.433, -12.153], [-4.8, 0.624, -12.15], [-12.031, -3.424, -12.111], [-0.964, -0.265, -12.097], [-8.384, -4.331, -12.076], [-7.285, -0.748, -12.025], [-8.529, 1.723, -12.032], [-1.983, -4.135, -12.009], [-3.543, -1.779, -11.842], [-8.797, -6.418, -10.464], [-1.417, -2.119, -10.374], [-4.945, -7.221, -10.373], [-6.322, -4.648, -10.204], [-6.565, 1.165, -10.08], [-7.634, 3.74, -10.052], [-10.871, -1.892, -10.013], [-3.751, -4.121, -9.773], [-8.766, -0.284, -9.595], [-4.315, -0.439, -9.517], [-8.818, -3.596, -9.196], [-11.034, -4.491, -7.773], [-11.004, -0.1, -7.821], [-6.608, -4.44, -7.738], [-6.65, -0.0, -7.812], [-2.356, -0.022, -7.755], [-6.75, 2.25, -6.324], [-11.251, -2.25, -6.324], [-6.75, -6.751, -6.324], [-6.75, -2.25, -6.324], [-2.25, -2.25, -6.324], [-4.5, 2.25, -4.631], [-9.0, -2.25, -4.631], [-4.5, -6.751, -4.631], [-4.5, -2.25, -4.631], [-9.0, 2.25, -4.631], [-9.0, -4.501, -2.94], [-9.0, 0.0, -2.94], [-4.5, -4.501, -2.94], [-4.5, 0.0, -2.94], [0.0, 0.0, -2.94], [-11.251, -4.501, -1.47], [-11.251, 0.0, -1.47], [-6.75, -4.501, -1.47], [-6.75, 0.0, -1.47], [-2.25, 0.0, -1.47], [-6.75, 2.25, 0.0], [-11.251, -2.25, 0.0], [-6.75, -6.751, 0.0], [-6.75, -2.25, 0.0], [-2.25, -2.25, 0.0], [-4.5, 2.25, 1.693], [-9.0, -2.25, 1.693], [-4.5, -6.751, 1.693], [-4.5, -2.25, 1.693], [-9.0, 2.25, 1.693], [-9.0, -4.501, 3.384], [-9.0, 0.0, 3.384], [-4.5, -4.501, 3.384], [-4.5, 0.0, 3.384], [0.0, 0.0, 3.384], [-11.251, -4.501, 4.854], [-11.251, 0.0, 4.854], [-6.75, -4.501, 4.854], [-6.75, 0.0, 4.854], [-2.25, 0.0, 4.854], [-6.75, 2.25, 6.324], [-11.251, -2.25, 6.324], [-6.75, -6.751, 6.324], [-6.75, -2.25, 6.324], [-2.25, -2.25, 6.324], [-4.475, 2.201, 8.009], [-8.978, -2.376, 7.999], [-4.514, -6.644, 8.028], [-4.504, -2.339, 8.052], [-9.026, 2.316, 7.987], [-9.104, -0.034, 9.498], [-4.277, -0.078, 9.662], [-0.19, 0.098, 9.666], [-8.667, -4.613, 9.757], [-4.596, -4.498, 9.909], [-11.198, -4.566, 10.744], [-6.769, 0.197, 10.891], [-11.182, -0.109, 11.194], [-2.283, 0.197, 11.339], [-6.71, -4.564, 11.564], [-7.057, -2.051, 12.285], [-1.441, -2.062, 12.356], [-11.141, -2.578, 12.417], [-7.043, 2.568, 12.551], [-8.761, 0.26, 12.568], [-2.976, -0.006, 14.068], [-6.821, -5.631, 14.335], [-5.323, -0.993, 14.56], [-10.807, -4.514, 14.58], [-4.757, 2.172, 14.586], [-8.747, 3.16, 14.603], [-7.181, 0.914, 14.705], [-8.382, -3.491, 14.774], [-11.994, -1.991, 14.813], [-2.144, -2.66, 14.833], [-5.242, -7.909, 14.827], [-4.401, -4.203, 14.912], [-9.694, -0.367, 14.955], [-7.404, -7.413, 16.585], [-6.421, -3.622, 16.606], [-7.714, -1.138, 16.593], [-4.064, -2.096, 16.654], [-10.103, -2.586, 16.702], [-6.741, 2.699, 16.734], [-1.566, -0.761, 16.71], [-8.824, -5.092, 16.745], [-5.027, -6.04, 16.758], [-12.566, -3.981, 16.768], [-5.334, 0.381, 16.763], [-9.113, 1.379, 16.797], [-2.571, -4.586, 16.834], [-12.066, -2.037, 18.68], [-5.533, -7.894, 18.703], [-8.647, 3.193, 18.737], [-2.102, -2.64, 18.674], [-4.527, -4.074, 18.64], [-6.918, -5.498, 18.678], [-4.817, 2.145, 18.721], [-3.456, -0.248, 18.66], [-5.896, -1.652, 18.638], [-8.241, -3.064, 18.65], [-10.695, -4.443, 18.711], [-7.241, 0.766, 18.704], [-9.635, -0.629, 18.665], [-4.995, -5.972, 20.6], [-7.415, -7.379, 20.633], [-1.56, -0.798, 20.63], [-3.978, -2.181, 20.588], [-6.382, -3.56, 20.607], [-8.792, -4.94, 20.641], [-6.736, 2.658, 20.649], [-5.344, 0.229, 20.625], [-7.754, -1.152, 20.613], [-10.171, -2.509, 20.596], [-12.62, -3.898, 20.632], [-9.175, 1.27, 20.603], [-2.584, -4.597, 20.572], [-6.881, -5.453, 22.537], [-4.826, 2.127, 22.54], [-3.43, -0.297, 22.559], [-5.836, -1.678, 22.557], [-8.282, -3.02, 22.536], [-10.724, -4.414, 22.527], [-8.665, 3.162, 22.543], [-7.253, 0.731, 22.547], [-9.688, -0.606, 22.542], [-12.099, -1.957, 22.536], [-5.511, -7.89, 22.549], [-2.071, -2.725, 22.551], [-4.459, -4.072, 22.544]]}}], "notes_on_the_results": {"notes": ["in cells 1, 2 and 3 the two interfaces together are rich in the semiconductor's anions, as the search could choose among a face's endings and add atoms; a real contact with fewer to draw on could have another barrier", "at electron barriers under 0.14 eV the Fermi level is inside r²SCAN's own conduction band, whose electrons may hold the barrier up", "in 2 of its 3 cells the two crystals have mixed, so the interface isn't abrupt: the barrier there is that of the mixed layer found, and not of the contact's own crystal and face, and the interface energy includes the heat of that reaction, as far as this thin cell and short search let it go", "the search could add or remove atoms at the chemical potentials given, as if from a reservoir, and the interface energy includes what that gained; had the two crystals been their only source, with pure elements left over or the alloy's proportions shifted, the same cells would give 0.35 J/m², or less if those elements reacted in turn", "along (001) this ordered alloy is a stack of pure planes, and the search tried only three of each face's four endings, so which parent compound's layer meets the contact, and a surplus of up to a plane, may come from that limit or from only a slight preference"]}, "run_times": ["structure search with the learned potential PET-MAD, 3 runs (67 to 172 atoms): 467 to 1,127 s each on 16 vCPUs (AMD EPYC).", "r²SCAN relaxation in our DFT code (67 atoms): 80 s on 16 vCPUs (Intel Xeon).", "r²SCAN single point in our DFT code (67 atoms): 339 s on 16 vCPUs (Intel Xeon).", "r²SCAN relaxation in our DFT code, 2 runs (171 to 172 atoms): 247 to 270 s each on 60 vCPUs (AMD EPYC).", "r²SCAN single point in our DFT code, 2 runs (171 to 172 atoms): 420 to 455 s each on 60 vCPUs (AMD EPYC)."]}